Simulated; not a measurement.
{"series": "Loss of NCO from MCl2(NCO) as a radical, in the gas", "what_changes": "the central atom, M", "about": "These values are gathered from the members' own records, and the series may have further members that aren't given here. A pair of members is compared in the methods that have both. The methods disagree on it if two put it in opposite orders, each by more than any stated margin, and it's otherwise too close to tell if one is within that margin. Signs are counted likewise. A percentage is null where the mean size is within the margin. Agreement between methods doesn't show that they're right.", "quantities": [{"quantity": "the reaction's enthalpy at 298 K, in kJ/mol", "methods_and_checks": [{"for": ["ScCl2(NCO)", "YCl2(NCO)", "LaCl2(NCO)"], "about": "Single points, in Gaussian bases, on PBE0-D3(BJ) structures, with shared vibrational and spin–orbit terms. CCSD(T) is in a triple-zeta basis, with MP2's correction to quadruple zeta. A member may never have been made. The check that follows covers only the members that are marked as within it. On 30 measured transition metals' bond enthalpies (nearly all to F, Cl or methyl, and none of them to Zr or Hf), ωB97M-V is off by a mean of 18 kJ/mol (4.8%), and passes the marks that were set beforehand."}, {"for": ["BCl2(NCO)", "AlCl2(NCO)", "GaCl2(NCO)", "InCl2(NCO)", "PCl2(NCO)", "AsCl2(NCO)", "SbCl2(NCO)", "BiCl2(NCO)"], "about": "Single points, in Gaussian bases, on PBE0-D3(BJ) structures, with shared vibrational and spin–orbit terms. CCSD(T) is in a triple-zeta basis, with MP2's correction to quadruple zeta. A member may never have been made. The check that follows covers only the members that are marked as within it. On 36 measured main-group bond enthalpies (nearly all to H, halogens or alkyls, and none of them to Ga or In), ωB97M-V is off by a mean of 10 kJ/mol (3.1%), and passes the marks that were set beforehand."}], "members": [{"member": "ScCl2(NCO)", "ωB97M-V": 491.2, "PBE0-D3(BJ)": 495.3, "r²SCAN-D4": 496.0, "ωB97M(2)": 504.0, "CCSD(T)": 511.6}, {"member": "YCl2(NCO)", "ωB97M-V": 516.2, "PBE0-D3(BJ)": 506.5, "r²SCAN-D4": 503.5, "ωB97M(2)": 510.8, "CCSD(T)": 514.6}, {"member": "LaCl2(NCO)", "ωB97M-V": 515.4, "PBE0-D3(BJ)": 503.2, "r²SCAN-D4": 497.3, "ωB97M(2)": 510.5, "CCSD(T)": 505.6}, {"member": "BCl2(NCO)", "ωB97M-V": 558.2, "PBE0-D3(BJ)": 546.7, "r²SCAN-D4": 530.1, "ωB97M(2)": 558.6, "CCSD(T)": 546.5}, {"member": "AlCl2(NCO)", "ωB97M-V": 505.0, "PBE0-D3(BJ)": 487.3, "r²SCAN-D4": 483.6, "ωB97M(2)": 503.8, "CCSD(T)": 502.0}, {"member": "GaCl2(NCO)", "ωB97M-V": 395.4, "PBE0-D3(BJ)": 391.7, "r²SCAN-D4": 383.7, "ωB97M(2)": 407.7, "CCSD(T)": 407.6}, {"member": "InCl2(NCO)", "ωB97M-V": 340.8, "PBE0-D3(BJ)": 331.7, "r²SCAN-D4": 323.0, "ωB97M(2)": 348.3, "CCSD(T)": 342.1}, {"member": "PCl2(NCO)", "ωB97M-V": 349.0, "PBE0-D3(BJ)": 343.2, "r²SCAN-D4": 332.7, "ωB97M(2)": 353.6, "CCSD(T)": 342.7}, {"member": "AsCl2(NCO)", "ωB97M-V": 311.5, "PBE0-D3(BJ)": 312.8, "r²SCAN-D4": 304.9, "ωB97M(2)": 322.7, "CCSD(T)": 311.6}, {"member": "SbCl2(NCO)", "ωB97M-V": 322.0, "PBE0-D3(BJ)": 322.9, "r²SCAN-D4": 316.7, "ωB97M(2)": 333.2, "CCSD(T)": 324.5}, {"member": "BiCl2(NCO)", "ωB97M-V": 279.6, "PBE0-D3(BJ)": 284.3, "r²SCAN-D4": 279.8, "ωB97M(2)": 291.7, "CCSD(T)": 285.0}], "agreement": {"margin": 4.0, "all methods": {"on_each_member's_sign": {"agree": 11, "disagree": 0}, "on_each_pair's_order": {"agree": 49, "disagree": 2, "too_close_to_tell": 4}}, "PBE0-D3(BJ) against ωB97M-V": {"on_each_member's_sign": {"agree": 11, "disagree": 0}, "on_each_pair's_order": {"agree": 53, "disagree": 1, "too_close_to_tell": 1}, "mean_difference": -5.34, "mean_absolute_difference_as_percent_of_the_mean_size": 1.8, "mean_absolute_difference_in_changes_between_members_as_percent_of_their_mean_size": 7.4}, "r²SCAN-D4 against ωB97M-V": {"on_each_member's_sign": {"agree": 11, "disagree": 0}, "on_each_pair's_order": {"agree": 52, "disagree": 1, "too_close_to_tell": 2}, "mean_difference": -12.1, "mean_absolute_difference_as_percent_of_the_mean_size": 3.1, "mean_absolute_difference_in_changes_between_members_as_percent_of_their_mean_size": 9.7}, "ωB97M(2) against ωB97M-V": {"on_each_member's_sign": {"agree": 11, "disagree": 0}, "on_each_pair's_order": {"agree": 53, "disagree": 0, "too_close_to_tell": 2}, "mean_difference": 5.51, "mean_absolute_difference_as_percent_of_the_mean_size": 1.8, "mean_absolute_difference_in_changes_between_members_as_percent_of_their_mean_size": 7.0}, "CCSD(T) against ωB97M-V": {"on_each_member's_sign": {"agree": 11, "disagree": 0}, "on_each_pair's_order": {"agree": 49, "disagree": 2, "too_close_to_tell": 4}, "mean_difference": 0.864, "mean_absolute_difference_as_percent_of_the_mean_size": 1.6, "mean_absolute_difference_in_changes_between_members_as_percent_of_their_mean_size": 9.1}}}, {"quantity": "the length of the bond that breaks, in Å", "methods_and_checks": ["Relaxed in PBE0-D3(BJ), in the DFT code. On 33 measured gas-phase bond lengths, PBE0-D3(BJ) is off by a mean of 0.009 Å (0.5%), and passes the marks that were set beforehand."], "members": [{"member": "ScCl2(NCO)", "PBE0-D3(BJ)": 1.963}, {"member": "YCl2(NCO)", "PBE0-D3(BJ)": 2.123}, {"member": "LaCl2(NCO)", "PBE0-D3(BJ)": 2.258}, {"member": "BCl2(NCO)", "PBE0-D3(BJ)": 1.405}, {"member": "AlCl2(NCO)", "PBE0-D3(BJ)": 1.741}, {"member": "GaCl2(NCO)", "PBE0-D3(BJ)": 1.802}, {"member": "InCl2(NCO)", "PBE0-D3(BJ)": 2.006}, {"member": "PCl2(NCO)", "PBE0-D3(BJ)": 1.681}, {"member": "AsCl2(NCO)", "PBE0-D3(BJ)": 1.831}, {"member": "SbCl2(NCO)", "PBE0-D3(BJ)": 2.011}, {"member": "BiCl2(NCO)", "PBE0-D3(BJ)": 2.116}]}]}